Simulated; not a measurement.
{"formula": "AgCuO2", "space_group": "C2/m", "property": "Seebeck coefficient against doping and temperature", "of": {"carriers": "electrons"}, "method": {"name": "Boltzmann equation at a constant relaxation time, on r²SCAN's bands with spin–orbit coupling", "program": "The DFT code and BoltzTraP2 26.3.1", "known_error": "In our tests on six undoped semimetals at 300 K, it had the wrong sign in four, and missed the measured coefficients by 9 to 177 μV/K. In later tests with the DFT code on ScAs and WSi₂, whose bands overlap by over 1 eV, it had the right signs, and missed their small coefficients by up to 7 μV/K. In our tests on 18 doped crystals with gaps under 1 eV in r²SCAN, it missed 76 measured coefficients by 24 μV/K in the median, and nine in ten by under 100."}, "notes": ["BoltzTraP2 interpolated the bands from 759 k-points that symmetry leaves distinct, and misses further points near the edges by about 1 meV.", "Each mass is that of one parabolic band with as many electrons and the same conductivity or Seebeck coefficient. Those are of the electrons alone, and count the undoped crystal's own among them.", "The values without an axis are for grains of all orientations side by side. In so low a symmetry the axes are the conductivity's principal ones, which are found anew at each doping and temperature.", "While one sign of carrier conducts, the coefficient depends on how the relaxation time changes with energy, and not on its length. The second set of values has scattering in proportion to the density of states, which in doped crystals missed measurements by more, nearly always falling short, and sometimes had the wrong sign. Among undoped semimetals it had the measured sign in CoSi, NbP, NbAs, TaAs and ScAs, but on r²SCAN's bands not in Fe₂VAl.", "Doping only moves the Fermi level in the static crystal's bands, which is crude at 10²¹ per cm³. Phonon drag and polarons are left out, and whether the crystal can be so doped or so heated isn't calculated.", "The remaining notes are on the crystal's structure and ground state.", "A real form can lie above another if it is made at high pressure or temperature. DFT can also misrank two forms, as r²SCAN puts rutile above anatase, and hcp Co above bcc.", "r²SCAN binds monovalent Cu in oxides too weakly against divalent Cu and the metal, by about 0.1 eV for each Cu atom in our test against measurement. So it makes Cu₂O unstable against CuO and Cu, though the real one is stable."], "caution": "Some of these results are doubtful; see the notes after them.", "values": {"net_doping_per_cm3": [1e+18, 1e+19, 1e+20, 1e+21], "seebeck_coefficient_microvolt_per_K": {"300 K": [-22, -25, -56, -105], "600 K": [-20, -22, -35, -112], "900 K": [-21, -22, -29, -84]}, "seebeck_coefficient_with_scattering_by_density_of_states_microvolt_per_K": {"300 K": [-2, -4, -19, -42], "600 K": [22, 21, 13, -49], "900 K": [19, 18, 14, -28]}, "seebeck_coefficient_by_axis_microvolt_per_K": {"best conducting": {"300 K": [20, 16, -20, -107], "600 K": [27, 26, 12, -92], "900 K": [25, 25, 17, -50]}, "second": {"300 K": [-135, -136, -144, -106], "600 K": [-141, -142, -148, -149], "900 K": [-138, -139, -142, -151]}, "third": {"300 K": [90, 89, 70, -79], "600 K": [65, 65, 61, -21], "900 K": [47, 47, 45, 6]}}, "conductivity_over_relaxation_time_1e18_per_ohm_m_s": {"300 K": [9.9, 10, 10, 27], "600 K": [23, 23, 23, 32], "900 K": [37, 37, 38, 43]}, "conductivity_over_relaxation_time_by_axis_1e18_per_ohm_m_s": {"best conducting": {"300 K": [16, 16, 16, 39], "600 K": [40, 40, 40, 49], "900 K": [68, 68, 68, 71]}, "second": {"300 K": [9.8, 10, 12, 38], "600 K": [21, 21, 23, 41], "900 K": [33, 33, 34, 49]}, "third": {"300 K": [3.9, 3.9, 3.5, 4.8], "600 K": [7.6, 7.6, 7.3, 6.7], "900 K": [11, 11, 11, 9.8]}}, "undoped_seebeck_coefficient_microvolt_per_K": {"300 K": -21, "600 K": -20, "900 K": -21}, "undoped_seebeck_coefficient_with_scattering_by_density_of_states_microvolt_per_K": {"300 K": -2, "600 K": 22, "900 K": 19}, "undoped_seebeck_coefficient_by_axis_microvolt_per_K": {"best conducting": {"300 K": 20, "600 K": 27, "900 K": 25}, "second": {"300 K": -135, "600 K": -141, "900 K": -138}, "third": {"300 K": 90, "600 K": 65, "900 K": 47}}, "undoped_conductivity_over_relaxation_time_1e18_per_ohm_m_s": {"300 K": 9.9, "600 K": 23, "900 K": 37}, "undoped_conductivity_over_relaxation_time_by_axis_1e18_per_ohm_m_s": {"best conducting": {"300 K": 16, "600 K": 40, "900 K": 68}, "second": {"300 K": 9.8, "600 K": 21, "900 K": 33}, "third": {"300 K": 3.9, "600 K": 7.6, "900 K": 11}}, "undoped_carriers_of_each_sign_per_cm3": {"300 K": 1.7e+20, "600 K": 4.6e+20, "900 K": 8.2e+20}, "fermi_level_above_the_conduction_band_bottom_eV": {"300 K": [0.02, 0.02, 0.03, 0.09], "600 K": [0.01, 0.01, 0.02, 0.07], "900 K": [0.0, 0.0, 0.01, 0.06]}, "conductivity_mass_in_electron_masses": {"300 K": [0.9, 0.9, 0.91, 1.1], "600 K": [1.1, 1.1, 1.1, 1.2], "900 K": [1.2, 1.2, 1.2, 1.3]}, "seebeck_mass_in_electron_masses": {"300 K": [3.4, 3.4, 3.4, 4.1], "600 K": [4.0, 4.0, 4.0, 4.1], "900 K": [3.8, 3.8, 3.8, 3.8]}, "highest_power_factor_over_relaxation_time_1e10_W_per_m_K2_s": {"300 K": 30, "600 K": 40, "900 K": 30}, "doping_at_that_power_factor_per_cm3": {"300 K": 1e+21, "600 K": 1e+21, "900 K": 1e+21}, "seebeck_coefficient_at_that_power_factor_microvolt_per_K": {"300 K": -105, "600 K": -112, "900 K": -84}, "overlap_of_these_bands_eV": 0.03}, "structure": {"cell": {"a": 6.18, "b": 2.781, "c": 5.909, "beta": 108.84}, "sites": [["Ag", "2a", 0, 0, 0], ["Cu", "2d", 0, 0.5, 0.5], ["O", "4i", 0.1324, 0, 0.7047]], "relaxed_in": "r²SCAN", "starting_structure": "a measured one from the Crystallography Open Database"}, "ground_state": {"method": "r²SCAN", "program": "dft", "energy_above_hull_meV_per_atom": 28, "magnetic_order": "none"}, "notes_on_the_results": {"notes": ["The undoped crystal's own electrons and holes change the coefficient by 10 μV/K or more up to 10²⁰ per cm³ at 300 K, up to 10²¹ at 600 K and up to 10²¹ at 900 K, and the second set's often at heavier doping and lower temperature too. Those values hang on the overlap, and on giving electrons and holes the same relaxation time. r²SCAN can close a real gap. HSE06 gives these bands a gap of 0.83 eV.", "The bands have an overlap of 0.03 eV, against a gap or overlap of under 0.05 eV without spin–orbit coupling. A narrow gap or an overlap can change much with the method, and these results with it.", "Within 0.3 eV of their bottom, the conduction bands have minima at a point near k = (0.49, 0.26, −0.64) (4 valleys) and at a point near k = (0, 0.39, 0.5) (2 valleys, 0.10 eV higher). Here k is in the reciprocal axes of the conventional cell. Valleys with a barrier of under 15 meV between them count as one.", "If the real crystal has a gap, even HSE06 may leave it too narrow or closed, since the structure was relaxed without one, which can move the bonds that set it.", "The undoped values hang on the overlap, and the coefficient above all on the assumption that electrons and holes have the same relaxation time. At 600 and 900 K the two sets disagree even in its sign, so the bands alone don't settle it.", "The highest power factor is sought among the dopings of 10¹⁷ to 10²¹ per cm³ that give the coefficient the carriers' own sign, and leave the Fermi level within 0.5 eV of the overlap. At 300, 600 and 900 K it is still rising at one of those limits. At 900 K its coefficient is under 100 μV/K in size, so the carriers' own conduction of heat would leave a poor thermoelectric.", "The remaining notes are on the crystal's structure and ground state.", "The crystal lies 28 meV per atom above another structure of this formula, in space group P6_3/mmc.", "The ground state's bands, in r²SCAN, touch or overlap only slightly, and that functional can close a real gap."]}, "run_times": {"this_property": ["r²SCAN+SOC single point with band energies, 3 runs (4 atoms, 1,152 k-points): from 14 s (bands at 221 k-points) to 15 s (bands at 307 k-points) on 16 vCPUs (AMD EPYC), summing to 43 s.", "BoltzTraP2, band interpolation and Boltzmann transport (4 atoms, 3 bands, 759 irreducible k-points): 14 s on 4 vCPUs (AMD EPYC).", "BoltzTraP2, band interpolation and search for valleys (4 atoms, 3 bands, 759 irreducible k-points): 12 s on 4 vCPUs (AMD EPYC).", "Together these used 13 vCPU-minutes."]}}